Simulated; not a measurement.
{"formula": "Cs2CrO4", "space_group": "Pnma", "property": "electronic permittivity and Born charges", "method": {"name": "HSE06 perturbation theory, with the ions held, on the structure from r²SCAN", "program": "dft", "known_error": "In our tests of HSE06 on 19 crystals without moments, the electronic permittivity was typically 2% from the measured one, and at worst 35% too low."}, "notes": ["The indices and the reflectance, at normal incidence, hold well below the gap and above the vibrations, and the polarisability is by Clausius and Mossotti's relation. A single permittivity is a mean over directions, and the single index and the reflectance follow from the mean electronic permittivity. The principal indices are listed lowest first, and the birefringence is their spread.", "Tensors have x along a and y in the plane of a and b, and a Born tensor is that of the atom at its site's listed position, with a row for each direction of the field. An element's sites are numbered in the structure's order.", "The structure's stability wasn't tested in HSE06.", "The remaining notes are on the crystal's structure and ground state.", "In a chromate or an alkali metal's vanadate, the gap in r²SCAN can be too wide, as four were by 15 to 23% in our tests."], "values": {"electronic_permittivity": 2.76, "refractive_index": 1.66, "principal_refractive_indices": [1.655, 1.655, 1.67], "birefringence": 0.016, "reflectance_below_the_gap": 0.062, "electronic_polarisability_Å3_per_formula_unit": 13.1, "electronic_permittivity_tensor": [[2.74, 0, 0], [0, 2.79, 0], [0, 0, 2.74]], "born_charges_e": [{"site": "Cs1", "mean": 1.46, "tensor": [[1.39, 0, 0.02], [0, 1.47, 0], [0.02, 0, 1.51]]}, {"site": "Cs2", "mean": 1.36, "tensor": [[1.43, 0, -0.05], [0, 1.38, 0], [0.02, 0, 1.26]]}, {"site": "Cr", "mean": 2.92, "tensor": [[2.9, 0, -0.04], [0, 3.01, 0], [0.04, 0, 2.85]]}, {"site": "O1", "mean": -1.44, "tensor": [[-0.92, 0, -0.51], [0, -0.82, 0], [-0.49, 0, -2.59]]}, {"site": "O2", "mean": -1.36, "tensor": [[-2.71, 0, -0.04], [0, -0.65, 0], [-0.09, 0, -0.72]]}, {"site": "O3", "mean": -1.46, "tensor": [[-1.04, -0.55, 0.34], [-0.59, -2.19, 0.78], [0.28, 0.73, -1.16]]}]}, "measured": ["Measured: refractive index 1.762 (powder, at 589 nm, greatest principal value, grain immersion in white light).", "Measured: refractive index 1.75 (powder, at 589 nm, least principal value, grain immersion in white light)."], "structure": {"cell": {"a": 8.452, "b": 6.295, "c": 11.216}, "sites": [["Cs", "4c", 0.0153, 0.25, 0.1949], ["Cs", "4c", 0.3315, 0.25, 0.9101], ["Cr", "4c", 0.2647, 0.25, 0.5799], ["O", "4c", 0.208, 0.25, 0.4393], ["O", "4c", 0.4583, 0.25, 0.5876], ["O", "8d", 0.1948, 0.0361, 0.6455]], "relaxed_in": "r²SCAN", "starting_structure": "a measured one from the Crystallography Open Database"}, "ground_state": {"method": "r²SCAN", "program": "dft", "energy_above_hull_meV_per_atom": 0, "magnetic_order": "none"}, "run_times": {"this_property": ["HSE06 single point (28 atoms, 4 k-points): 19 s on 16 vCPUs (Intel Xeon).", "HSE06 DFPT permittivity and Born charges with their ground state (28 atoms, 4 k-points, further k-points of its own for the field's response): 2.2 min on 16 vCPUs (Intel Xeon).", "Together these used 40 vCPU-minutes."]}}